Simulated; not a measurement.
{"formula": "BaSr2Au2", "space_group": "P4/mbm", "property": "relaxed structure and formation energy", "method": {"name": "r²SCAN", "program": "dft", "known_error": "On alloys and other crystals with few anions or none in our tests, it missed measured formation enthalpies by 0.05 eV per atom and volumes by 1.5% on average. Its competing phases and elements may have used any of our builds. Put on one zero, their energies agreed within 0.13 meV per atom in nine of ten, but about one magnetic run in fifty ended in another state."}, "notes": ["A learned potential took the relaxation's first steps, and DFT finished it. No distortion of lower symmetry was looked for, except any that an order of spins or orbitals brings, so the crystal may be unstable against one.", "The values with spin–orbit coupling rest on a further run, with no atom moved. All the others leave it out.", "The hull is built from a list of measured and predicted phases of these elements, in the same method. Most of those were relaxed by a learned potential and then loosely by DFT, which in a few left the potential's cell as it was.", "In our tests the cohesive energies of 22 transition metals missed by 0.4 eV per atom on average, and a compound carries its elements' errors in proportion.", "The states at the Fermi level are averaged over about 0.1 eV.", "The formation energy is relative to bcc Ba, fcc Sr (ferromagnetic in r²SCAN, unlike the real metal; the moments lower that metal by about 8 meV per Sr atom) and fcc Au."], "caution": "Some of these results are doubtful; see the notes after them.", "structure": {"cell": {"a": 8.509, "c": 4.645}, "sites": [["Ba", "2a", 0, 0, 0], ["Sr", "4h", 0.1597, 0.6597, 0.5], ["Au", "4g", 0.3739, 0.8739, 0]], "relaxed_in": "r²SCAN", "before_relaxation": {"source": "a calculated one from the Alexandria database", "space_group": "P4/mbm", "cell": {"a": 8.641, "c": 4.603}, "sites": [["Ba", "2a", 0, 0, 0], ["Sr", "4h", 0.1596, 0.6596, 0.5], ["Au", "4g", 0.372, 0.872, 0]]}}, "values": {"formation_energy_eV_per_atom": -0.636, "energy_above_hull_meV_per_atom": 48, "cohesive_energy_eV_per_atom": 3.13, "band_gap_eV": 0.0, "states_at_fermi_level_per_eV_per_atom": 0.61, "unenhanced_sommerfeld_coefficient_mJ_per_K2_per_mol_of_atoms": 1.43, "density_g_per_cm3": 6.98, "volume_Å3_per_atom": 33.63, "magnetic_order": "none", "formation_energy_with_spin_orbit_eV_per_atom": -0.636, "band_gap_with_spin_orbit_eV": 0.0, "states_at_fermi_level_with_spin_orbit_per_eV_per_atom": 0.6, "dimensions_of_bonding": 3, "is_polar": false, "nearest_neighbours_Å": {"Au–Au": 3.03, "Ba–Au": 3.36, "Sr–Au": 3.37}, "neighbours": {"Ba": "4 Au at 3.36 Å and 8 Sr at 3.95 Å [distorted cuboctahedron]", "Sr": "6 Au (4 at 3.37 and 2 at 3.47 Å), 1 Sr at 3.84 Å and 4 Ba at 3.95 Å", "Au": "1 Au at 3.03 Å, 2 Ba at 3.36 Å and 6 Sr (4 at 3.37 and 2 at 3.47 Å)"}, "lowest_mixture_of_other_formulas": [{"formula": "Sr3Au2", "space_group": "R-3", "share_of_atoms": 0.438, "formation_energy_eV_per_atom": -0.693, "structure_is_from": "the Materials Project"}, {"formula": "Ba2Sr3Au4", "space_group": "P2_1/c", "share_of_atoms": 0.338, "formation_energy_eV_per_atom": -0.75, "structure_is_from": "Alexandria"}, {"formula": "Ba5SrAu3", "space_group": "P2/m", "share_of_atoms": 0.225, "formation_energy_eV_per_atom": -0.569, "structure_is_from": "Alexandria"}], "energy_above_that_mixture_meV_per_atom": 48}, "notes_on_the_results": {"notes": ["Another structure of this formula, one from Alexandria in space group P2_1/m, lies 22 meV per atom below the crystal. That structure has a formation energy of −0.657 eV per atom and 36.2 Å³ per atom, and is listed with 10 atoms in its primitive cell. On its own mesh of k-points, that structure's gap is zero in r²SCAN.", "No lower state came from starting with parallel spins."]}, "run_times": {"relaxation_and_ground_state": ["The learned potential PET-MAD, first guess at the structure, which DFT may not use (10 atoms): 11 s on 4 vCPUs (AMD EPYC).", "r²SCAN single point, 5 runs (10 atoms): from 11 s to 27 s (both of those: 90 k-points, spin-polarised, light settings) on 4 vCPUs, summing to 91 s.", "r²SCAN relaxation (10 atoms, 108 k-points, 5 steps): 12 s on 16 vCPUs (AMD EPYC).", "r²SCAN single point with band energies (10 atoms, 160 k-points, bands at 98 k-points): 15 s on 16 vCPUs (AMD EPYC).", "r²SCAN single point with density of states (10 atoms, 64 k-points, 512-point k-mesh for the density of states): 37 s on 4 vCPUs (Intel Xeon).", "r²SCAN+SOC single point with density of states (10 atoms, 64 k-points, 512-point k-mesh for the density of states): 21 s on 16 vCPUs (AMD EPYC).", "Together these used 22 vCPU-minutes."]}}